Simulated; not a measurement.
{"formula": "CuGaSeS", "space_group": "I2_12_12_1", "property": "point defect", "of": {"defect": "Si on Ga's site"}, "method": {"name": "r²SCAN supercell at one k-point, searched from several starting structures in PBEsol, corrected for its size, and set against HSE06's band edges", "program": "VASP 6.6.1, with our DFT code for the band edges and the permittivity, and pydefect 0.10.1 for the correction", "known_error": "Twenty donors' levels were 0.15 eV from measured ones on average, but the seven deeper than 0.1 eV were 0.4 off and the worst 1.4; formation energies were 0.5 eV off for Schottky and Frenkel pairs, nearly all in halides, and a like calculation of neutral oxygen vacancies was 0.8 eV off."}, "notes": ["Charges from +1 to −1 were calculated, in a supercell of 48 atoms whose images lie 10.2 Å apart. There, at one mean-value k-point, away from Γ, VASP relaxed twelve defect structures with PBEsol, and then, with r²SCAN, the best at each charge that the defect held. A relaxation stops, often at its first step in the second functional, once it is predicted to gain under 4 meV more in the first or 8 meV in the second, and that gain is counted. One that runs out of steps may have up to 50 meV left. The size correction (after Kumagai and Oba) uses a static permittivity of 10.4 to 11.2 by axis.", "Only the nearest neighbours are listed, so longer bonds may be left out.", "The remaining notes are on the crystal's structure and ground state.", "r²SCAN puts Cu's and Ag's filled d levels too high, so such a compound's gap is typically 0.6 to 1.1 eV too narrow, and can close."], "values": {"host_band_gap_eV": 1.74, "stable_charges": [1, 0], "transition_levels": [{"charges": "+1/0", "above_valence_band_eV": 1.72, "below_conduction_band_eV": 0.02, "kind": "shallow donor"}], "formation_energy_with_fermi_level_at_valence_band_top_eV": {"+1": -0.2, "0": 1.53, "-1": 3.49}, "formation_energy_with_fermi_level_in_mid_gap_eV": 0.67, "growth_for_these_energies": {"favours_the_defect": "most", "chemical_potentials_from_elements_at_0_K_eV": {"Si": -0.28, "Ga": -0.82}, "in_equilibrium_with": ["the phases into which the crystal would decompose, in its place", "solid CuGaS₂ from the Materials Project", "solid Cu₄Si from our own calculations", "solid SiS₂ from the Materials Project", "solid Cu₅Si₂S₇ (structure by analogy)"]}}, "structure": {"cell": {"a": 5.437, "b": 5.477, "c": 10.821}, "sites": [["Cu", "4c", 0, 0.25, 0.1101], ["Ga", "4c", 0, 0.25, 0.6216], ["Se", "4a", 0.7593, 0, 0.25], ["S", "4b", 0.25, 0.9949, 0]], "relaxed_in": "r²SCAN", "starting_structure": "a calculated one from the Materials Project"}, "ground_state": {"method": "r²SCAN", "program": "our DFT code", "energy_above_hull_meV_per_atom": 8, "magnetic_order": "none"}, "notes_on_the_results": {"notes": ["Aligned by the mean electrostatic potential, HSE06's valence-band top lies 0.64 eV below r²SCAN's, and its conduction-band bottom 0.19 eV above r²SCAN's, whose gap is 0.91 eV with the supercell's settings. Unless it is said below, a deep level stays put while those edges move, so its depth changes by that edge's shift.", "The level (+1/0) is shallow: no deeper state of its electron was found by a search that began in PBEsol, and a hydrogen-like model with a calculated band mass of 0.15 free-electron masses binds it by roughly 0.017 eV. No negative state was found to be stable in the gap (though the crossing (+1/−1) lies only 0.10 eV inside the conduction band).", "At a charge of +1, it has 2 S at 2.18 Å and 2 Se at 2.32 Å, where Ga had 2 S at 2.32 Å and 2 Se at 2.41 Å.", "At a charge of −1 it or the atoms near it can rearrange, but the best such structure that was found misses being stable by 0.22 eV where it comes nearest: it has 1 S at 2.32 Å, 2 Se at 2.43 to 2.48 Å and 2 Cu at 2.68 to 2.72 Å, where Ga had 2 S at 2.32 Å and 2 Se at 2.41 Å (of which 1 S is now 3.78 Å away), and lies 1.6 Å off the site.", "These energies put the crystal 8 meV per atom above its competing phases of other formulas, which is within the functional's error, so it is taken as level with them, which narrows the chemical potentials' range or fixes them.", "With the Fermi level less than 0.20 eV above the valence-band top its energy is below zero, so it would form until it had pushed the Fermi level back."]}, "run_times": {"this_property": ["Our DFT code, r²SCAN single point (8 atoms, 72 k-points): 7 s on 4 vCPUs (Intel Xeon 6975P-C).", "Our DFT code, HSE06 single point with band energies (8 atoms, 5×5×5 k-mesh, bands at 1 k-point): 80 s on 16 vCPUs (AMD EPYC).", "Our DFT code, r²SCAN single point with band energies (8 atoms, 128 k-points, bands at 4 k-points): 19 s on 4 vCPUs (AMD EPYC).", "Our DFT code, r²SCAN DFPT Γ-point phonons, permittivity and Born charges with their ground state (8 atoms, 128 k-points, 10×10×10 k-mesh for the density and further k-points of its own for the field's response): 81 s on 16 vCPUs (AMD EPYC).", "pydefect, finite-size charge corrections, 13 runs: 2 to 4 s each on 4 vCPUs, summing to 34 s.", "Its runs, timed or not, include those on the perfect crystal, and any on an element, but not those behind its hull of competing phases."]}}